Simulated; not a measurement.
{"formula": "Rb2ZnH4", "space_group": "Pnma", "property": "point defect", "of": {"defect": "Al on Zn's site"}, "method": {"name": "HSE06 supercell at one k-point, with the atoms held where r²SCAN left them after a search in PBEsol, and corrected for its size", "program": "VASP 6.6.1, with our DFT code for the band gap and the permittivities, and pydefect 0.10.1 for the correction"}, "notes": ["Charges from +1 to −1 were calculated, in a supercell of 56 atoms whose images lie 10.1 Å apart. There, at one mean-value k-point, away from Γ, VASP relaxed twelve defect structures with PBEsol, and then, with r²SCAN, the best at each charge that the defect held. A relaxation stops, often at its first step in the second functional, once it is predicted to gain under 4 meV more in the first or 8 meV in the second, and that gain is counted. One that runs out of steps may have up to 50 meV left. The size correction (after Kumagai and Oba) uses a static permittivity of 6.5 to 7.2 by axis.", "Only the nearest neighbours are listed, so longer bonds may be left out.", "The remaining notes are on the crystal's structure and ground state.", "The gap in r²SCAN is typically 20 to 30% too narrow, by our tests."], "caution": "Some of these results are doubtful; see the notes after them.", "structure": {"cell": {"a": 8.142, "b": 5.997, "c": 10.55}, "sites": [["Rb", "4c", 0.0172, 0.25, 0.185], ["Rb", "4c", 0.3407, 0.25, 0.9045], ["Zn", "4c", 0.2578, 0.25, 0.5825], ["H", "4c", 0.1949, 0.25, 0.4337], ["H", "4c", 0.459, 0.25, 0.5937], ["H", "8d", 0.1835, 0.0261, 0.652]], "relaxed_in": "r²SCAN", "starting_structure": "a calculated one from the Materials Project"}, "values": {"host_band_gap_eV": 5.19, "stable_charges": [1, 0, -1], "transition_levels": [{"charges": "+1/0", "above_valence_band_eV": 4.08, "below_conduction_band_eV": 1.11}, {"charges": "0/-1", "above_valence_band_eV": 4.32, "below_conduction_band_eV": 0.87}]}, "ground_state": {"method": "r²SCAN", "program": "our DFT code", "energy_above_hull_meV_per_atom": 0, "magnetic_order": "none"}, "notes_on_the_results": {"notes": ["VASP then ran HSE06 on three of the defect's structures and on the perfect cell, with the atoms held. Those are the states that were stable in r²SCAN or might become so, and the hybrid hasn't tested any other charge. The valence-band top is the perfect cell's highest level, moved by r²SCAN's step from its k-point to the true top, and the gap of 5.2 eV is HSE06's by our DFT code.", "As the Fermi level rises through the gap, the defect's charge goes from +1 to 0, then −1. (+1/0) lies 4.08 eV above the valence-band top and 1.11 eV below the conduction-band bottom. (0/−1) lies 4.32 eV above the valence-band top and 0.87 eV below the conduction-band bottom.", "Counting from the valence-band top, the study from r²SCAN's energies, in the same gap, has (+1/0) at 4.00 eV; (0/−1) at 4.41 eV.", "At a charge of +1, it has 4 H at 1.64 Å, where Zn had 4 H at 1.65 Å. At a charge of 0, with one unpaired electron and 44% of the atoms' spin on one Al and one Rb, it has 4 H at 1.67 to 1.77 Å, where Zn had 4 H at 1.65 Å, and one H atom has moved 1.0 Å off its site. At a charge of −1, it has 4 H at 1.71 to 2.01 Å, where Zn had 4 H at 1.65 Å, and lies 0.3 Å off the site, and one H atom has moved 1.3 Å off its site.", "HSE06 often makes so wide a gap too narrow, by a few tenths of an eV or, in the widest, by over 2 eV, so levels may lie further from one edge or both than is given, and one just inside the true gap may be missed."], "on_the_method": {"known_error": "Twenty donors' levels were 0.13 eV from measured ones on average, but the eight deeper than 0.1 eV were 0.3 off and the worst 1.2."}}, "run_times": {"this_property": ["Our DFT code, r²SCAN single point (28 atoms, 24 k-points): 13 s on 4 vCPUs (AMD EPYC).", "Our DFT code, HSE06 single point with band energies (28 atoms, 18 k-points, bands at 4 k-points): 2.6 min on 16 vCPUs (AMD EPYC).", "Our DFT code, r²SCAN single point with band energies (28 atoms, 54 k-points, bands at 4 k-points): 7 s on 16 vCPUs (AMD EPYC).", "Our DFT code, r²SCAN DFPT Γ-point phonons, permittivity and Born charges with their ground state (28 atoms, 24 k-points, further k-points of its own for the field's response): 58 s on 16 vCPUs (AMD EPYC).", "pydefect, finite-size charge corrections, 13 runs: 2 s each on 4 vCPUs, summing to 26 s.", "Its runs, timed or not, include those on the perfect crystal, and the semilocal search for the defect's structures."]}}